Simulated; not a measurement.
{"formula": "CdCl2", "space_group": "P-3m1", "property": "effective masses", "method": {"name": "r²SCAN+rVV10 without spin–orbit coupling or phonons, as the bare bands' conductivity masses, averaged over each edge's carriers at 300 K", "program": "The DFT code and BoltzTraP2 26.3.1", "known_error": "In our tests against HSE06 with spin–orbit coupling, r²SCAN's mean masses were 8% off for the electrons of 12 semiconductors and 13% off for the holes of nine, which were mostly too light."}, "notes": ["A carrier's mass is the harmonic mean over directions.", "The distance to the next band is the least at one k-point, among the states within 0.1 eV of the edge.", "Spin–orbit coupling splits a degenerate valence top, and can make the holes' density-of-states mass lighter.", "The remaining notes are on the crystal's structure and ground state.", "The gap of a halide in r²SCAN+rVV10 is typically 25 to 35% too narrow, by our tests."], "caution": "Some of these results are doubtful; see the notes after them.", "structure": {"cell": {"a": 3.829, "c": 5.827}, "sites": [["Cd", "1a", 0, 0, 0], ["Cl", "2d", "1/3", "2/3", 0.2469]], "relaxed_in": "r²SCAN+rVV10", "starting_structure": "a calculated one from the Materials Project"}, "values": {"electron_mass_mₑ": 0.38, "electron_masses_by_direction_mₑ": {"in the ab plane": 0.36, "along c": 0.44}, "electron_density_of_states_mass_mₑ": 0.38, "effective_density_of_conduction_states_at_300_K_per_cm3": 5.8e+18, "conduction_bottom_at": "Γ", "distance_to_the_next_conduction_band_eV": 2.59, "hole_mass_mₑ": 2.3, "hole_masses_by_direction_mₑ": {"in the ab plane": 2.5, "along c": 1.9}, "hole_density_of_states_mass_mₑ": 24, "effective_density_of_valence_states_at_300_K_per_cm3": 3e+21, "valence_top_at": "A", "distance_to_the_next_valence_band_eV": 0.0}, "ground_state": {"method": "r²SCAN+rVV10", "program": "dft", "energy_above_hull_meV_per_atom": 0, "magnetic_order": "none"}, "notes_on_the_results": {"notes": ["Two bands meet at the valence top, to within 5 meV.", "HSE06 puts the valence top at M, so the holes' masses may differ from these.", "The remaining notes are on the crystal's structure and ground state.", "The crystal's relaxation began in space group C2/m with 3 atoms in the primitive cell, and ended within 0.03 Å of the higher symmetry of space group P-3m1."]}, "run_times": {"this_property": ["r²SCAN+rVV10 single point with band energies, 6 runs (3 atoms, 128 k-points): from 5 s (bands at 1 k-point) to 9 s (bands at 320 k-points) on 4 vCPUs (Intel Xeon), summing to 47 s.", "BoltzTraP2, band interpolation and Boltzmann transport (3 atoms, 4 bands, 742 irreducible k-points): 15 s on 4 vCPUs (AMD EPYC).", "Together these used 4.1 vCPU-minutes."]}}